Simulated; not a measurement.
{"formula": "Sc6AsSe5", "space_group": "C2/m", "property": "plasma frequency and Fermi velocity", "method": {"name": "r²SCAN", "program": "The DFT code and BoltzTraP2 26.3.1", "known_error": "In our tests on 28 metals, its plasma frequencies missed the measured ones by 13% in the median and were mostly too high, most of all in the magnets Fe and FeSn, at 1.7 and 2.6 times the measured."}, "notes": ["BoltzTraP2 interpolated the bands from 1828 irreducible k-points. The sums over the Fermi surface are at 300 K, without spin–orbit coupling. The plasma frequency is Drude's, unscreened. All electrons are taken to have one mean free path λ, which isn't calculated. Correlations that make electrons heavier are left out."], "values": {"plasma_frequency_eV": 3.62, "rms_fermi_velocity_1e5_m_per_s": 4.59, "resistivity_times_mean_free_path_1e-16_ohm_m2": 18.4, "lowest_plasma_frequency_eV": 3.02, "highest_plasma_frequency_eV": 3.99, "resistivity_times_mean_free_path_along_best_axis_1e-16_ohm_m2": 15.6, "resistivity_times_mean_free_path_along_worst_axis_1e-16_ohm_m2": 24.3}, "structure": {"cell": {"a": 6.689, "b": 11.612, "c": 6.71, "beta": 109.45}, "sites": [["Sc", "4i", 0.24, 0, 0.7603], ["Sc", "8j", 0.2401, 0.1601, 0.2406], ["As", "2a", 0, 0, 0], ["Se", "2d", 0, 0.5, 0.5], ["Se", "4g", 0, 0.3335, 0], ["Se", "4h", 0, 0.1696, 0.5]], "relaxed_in": "r²SCAN", "starting_structure": "a calculated one from the Alexandria database"}, "ground_state": {"method": "r²SCAN", "program": "dft", "energy_above_hull_meV_per_atom": 13, "magnetic_order": "none"}, "notes_on_the_results": {"notes": ["The plasma frequency is 3.99 eV at 21° from the normal to the bc plane, 3.79 along b and 3.02 at 21° from c, with a root mean square of 3.62.", "The resistivity times λ is 15.6 × 10⁻¹⁶ Ω m² at 21° from the normal to the bc plane, 17.2 along b and 24.3 at 21° from c, with a harmonic mean of 18.4."]}, "run_times": {"this_property": ["r²SCAN single point with band energies, 7 runs (12 atoms, 192 k-points): from 14 s (bands at 94 k-points) to 69 s (bands at 1,828 k-points) on 16 vCPUs (AMD EPYC), summing to 3.4 min.", "BoltzTraP2, band interpolation and Boltzmann transport, 4 runs (12 atoms, 7 bands): from 4 s (94 irreducible k-points) to 17 s (1,828 irreducible k-points) on 4 vCPUs (AMD EPYC), summing to 30 s.", "Together these used 57 vCPU-minutes."]}}